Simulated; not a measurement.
{"formula": "Cu2ZnGeS4", "space_group": "I-42m", "property": "point defect", "of": {"defect": "Zn vacancy"}, "method": {"name": "r²SCAN supercell at one k-point, searched from several starting structures in PBEsol, corrected for its size, and set against HSE06's band edges", "program": "VASP 6.6.1, with our DFT code for the band edges and the permittivity, and pydefect 0.10.1 for the correction", "known_error": "This sort of defect wasn't checked systematically, but donors' levels deeper than 0.1 eV were 0.4 eV from measured ones on average, and anion vacancies' 0.6 eV; formation energies were 0.5 eV off for Schottky and Frenkel pairs, nearly all in halides, and a like calculation of neutral oxygen vacancies was 0.8 eV off."}, "notes": ["Charges from +2 to −2 were calculated, in a supercell of 48 atoms whose images lie 9.9 Å apart. There, at one mean-value k-point, away from Γ, VASP relaxed 18 defect structures with PBEsol, and then, with r²SCAN, the best at each charge that the defect held. A relaxation stops, often at its first step in the second functional, once it is predicted to gain under 4 meV more in the first or 8 meV in the second, and that gain is counted. One that runs out of steps may have up to 50 meV left. The size correction (after Kumagai and Oba) uses a static permittivity of 10.0 to 10.7 by axis.", "At a charge of 0 or above, the vacancy's holes can bond the anions around it in many ways. So further starting structures brought those anions together, or moved one towards the empty site. The most promising new structures, if any, were also relaxed in r²SCAN, and count where it finds them clearly lower. A still lower one isn't ruled out.", "The remaining notes are on the crystal's structure and ground state.", "r²SCAN puts Cu's and Ag's filled d levels too high, so such a compound's gap is typically 0.6 to 1.1 eV too narrow, and can close."], "caution": "Some of these results are doubtful; see the notes after them.", "values": {"host_band_gap_eV": 1.64, "stable_charges": [0, -1, -2], "further_charges_may_be_stable": true, "transition_levels": [{"charges": "0/-1", "above_valence_band_eV": null, "below_conduction_band_eV": null}, {"charges": "-1/-2", "above_valence_band_eV": 0.28, "below_conduction_band_eV": 1.36}], "formation_energy_with_fermi_level_at_valence_band_top_eV": {"0": null, "-1": 2.19, "-2": 2.46}, "formation_energy_with_fermi_level_in_mid_gap_eV": 0.82, "growth_for_these_energies": {"favours_the_defect": "most", "chemical_potentials_from_elements_at_0_K_eV": {"Zn": -1.41}, "in_equilibrium_with": ["solid GeS₂ from the Materials Project", "solid ZnS from the Materials Project", "solid Cu₅Ge₂S₇ (structure by analogy)"]}, "opposite_growth": {"chemical_potentials_from_elements_at_0_K_eV": {"Zn": -1.31}, "in_equilibrium_with": ["elemental Ge", "solid ZnS from the Materials Project", "solid Cu₅Ge₂S₇ (structure by analogy)"], "adds_to_formation_energy_eV": 0.11}, "unpaired_electrons": {"-1": 1, "-2": 0}}, "structure": {"cell": {"a": 5.28, "c": 10.627}, "sites": [["Cu", "4d", 0, 0.5, 0.25], ["Zn", "2a", 0, 0, 0], ["Ge", "2b", 0, 0, 0.5], ["S", "8i", 0.2422, 0.2422, 0.3731]], "relaxed_in": "r²SCAN", "starting_structure": "a calculated one from the Materials Project"}, "ground_state": {"method": "r²SCAN", "program": "our DFT code", "energy_above_hull_meV_per_atom": 0, "magnetic_order": "none"}, "notes_on_the_results": {"notes": ["Aligned by the mean electrostatic potential, HSE06's valence-band top lies 0.67 eV below r²SCAN's, and its conduction-band bottom 0.16 eV above r²SCAN's, whose gap is 0.80 eV with the supercell's settings. Unless it is said below, a deep level stays put while those edges move, so its depth changes by that edge's shift.", "The level (0/−1) isn't given: a further hole may well be held like the one before it, but this method can't show how deeply. It isn't known whether the defect can turn positive. At a charge of −1 the hole has a wide orbital made of the band's own states, so that hole's energy is counted from the valence-band top, and moves with it from r²SCAN to HSE06.", "At a charge of −2, its 4 nearest S (at first 2.35 Å away) move about 0.05 Å inwards. At a charge of −1, with one unpaired electron, its 4 nearest S (at first 2.35 Å away) move about 0.05 Å inwards.", "The following capture's numbers are only for information, and aren't settled, since a carrier has a wide orbital, which so small a cell confines. At a charge of −1 the defect can capture an electron from the conduction-band bottom, which frees 1.36 eV. The atoms then move, by 0.6 amu^½ Å in mass-weighted distance, and give 0.06 eV to phonons, so the emission peaks at 1.30 eV. Of that relaxation, 0.05 eV is the correction for the cell's size, mostly for the ions' polarisation beyond it. The motion and its forces are only those within the cell. They relax too little within the cell for the phonons' energy to be told from noise, but by a classical estimate the band is 0.14 eV wide at half its height at 300 K. As it came, that energy is 29 meV, for a Huang–Rhys factor of 2.2, which is only for information. The two states' parabolas cross 6.5 eV up, which is the classical barrier to capture without light. Any error in HSE06's gap passes into these energies.", "These further numbers aren't settled. By r²SCAN's own states, at 0, −1 and −2, (0/−1) lies 0.15 eV inside the valence band. A carrier in a wide orbital is counted from its band edge there, and moves with it from r²SCAN to HSE06. The energy of a hole in a wide orbital depends on the cell. At its one k-point, the perfect crystal's highest filled level lies 0.30 eV below the valence-band top. At a charge of −1 the search for a trapped hole found one that is bound by 0.57 eV, but only 19% of it lies on its leading atom. The distortion that traps the hole costs 0.17 eV, so that its light would peak at 0.90 eV.", "With the Fermi level at the conduction-band bottom, Cu on Zn's site and a distant vacancy of Cu together cost 0.7 eV less, so there this vacancy may turn into such a pair.", "These numbers aren't settled, and are only for information. With the Fermi level at the valence-band top, the formation energy came out at 2.10 eV or less at a charge of 0. A bound isn't a run's energy, but that of the next charge with a weakly bound carrier added.", "With the Fermi level less than 0.41 eV below the conduction-band bottom its energy is below zero, so it would form until it had pushed the Fermi level back.", "Another form of this crystal is 5 meV per atom lower, so this one may be unstable to a distortion that this supercell can't hold."]}, "run_times": {"this_property": ["Our DFT code, r²SCAN single point (8 atoms, 75 k-points): 12 s on 4 vCPUs (AMD EPYC 7R43).", "Our DFT code, HSE06 single point with band energies (8 atoms, 5×5×5 k-mesh, bands at 1 k-point): 40 s on 16 vCPUs (AMD EPYC).", "Our DFT code, r²SCAN single point with band energies (8 atoms, 147 k-points, bands at 4 k-points): 8 s on 4 vCPUs (AMD EPYC).", "Our DFT code, r²SCAN DFPT Γ-point phonons, permittivity and Born charges with their ground state (8 atoms, 245 k-points, further k-points of its own for the field's response): 3.8 min on 4 vCPUs (Intel Xeon Platinum 8259CL).", "pydefect, finite-size charge corrections, 22 runs: 2 s each on 4 vCPUs (Intel Xeon), summing to 44 s.", "Its runs, timed or not, include those on the perfect crystal, and any on an element, but not those behind its hull of competing phases."]}}